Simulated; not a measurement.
{"formula": "Sc4SbAsTe2", "space_group": "P2/m", "property": "electric field gradients and quadrupole couplings", "method": {"name": "r²SCAN", "program": "dft", "known_error": "In our tests on 74 crystals, 83 quadrupole couplings of various elements lay typically 10% from the measured ones, and within 25% four times in five, though small ones can be far off."}, "notes": ["The gradients are for atoms at rest. Vzz is the tensor's principal value of largest size. A coupling is the size of eQVzz/h, for the isotope's tabulated quadrupole moment Q (Stone, IAEA, INDC(NDS)-0833, 2021). A site's number counts its element's sites in the structure's order.", "Spin–orbit coupling is left out, which can move the gradients at and beside Sb and Te. In our tests it moved some heavy elements' by next to nothing, and Bi's in Bi₂Se₃ by over half."], "caution": "Some of these results are doubtful; see the notes after them.", "structure": {"cell": {"a": 7.087, "b": 4.067, "c": 7.134, "beta": 109.21}, "sites": [["Sc", "2m", 0.2734, 0, 0.7801], ["Sc", "2n", 0.2577, 0.5, 0.2278], ["Sb", "1a", 0, 0, 0], ["As", "1e", 0.5, 0.5, 0], ["Te", "1f", 0, 0.5, 0.5], ["Te", "1g", 0.5, 0, 0.5]], "relaxed_in": "r²SCAN", "starting_structure": "a calculated one from the Alexandria database"}, "values": {"sites": {"Sc1": {"Vzz_1e21_V_per_m2": -0.26, "asymmetry": 0.18, "isotope": "45Sc", "quadrupole_coupling_size_MHz": 1.38, "highest_NQR_line_MHz": 0.295}, "Sc2": {"Vzz_1e21_V_per_m2": 0.33, "asymmetry": 0.71, "isotope": "45Sc", "quadrupole_coupling_size_MHz": 1.76, "highest_NQR_line_MHz": 0.358}, "Sb": {"Vzz_1e21_V_per_m2": 0.31, "asymmetry": 0.71, "isotope": "121Sb", "quadrupole_coupling_size_MHz": 4.06, "highest_NQR_line_MHz": 1.13}, "As": {"Vzz_1e21_V_per_m2": -0.54, "asymmetry": 0.42, "Vzz_axis": "along a", "isotope": "75As", "quadrupole_coupling_size_MHz": 4.04, "highest_NQR_line_MHz": 2.08}, "Te1": {"Vzz_1e21_V_per_m2": -2.7, "asymmetry": 0.51}, "Te2": {"Vzz_1e21_V_per_m2": -2.75, "asymmetry": 0.96}}}, "ground_state": {"method": "r²SCAN", "program": "dft", "energy_above_hull_meV_per_atom": 48, "magnetic_order": "none"}, "notes_on_the_results": {"notes": ["At As, a coarser mesh of k-points changes the gradient by 6%.", "By Löwdin's projections, As's p orbital along the axis of Vzz holds 1.40 electrons, and the two across it 1.40 each on average. These counts move charge from anions to cations, so they compare only between sites with like neighbours, and to about 0.03 electron. In our tests an imbalance of under 0.2 electron followed the gradient poorly.", "At Sc1, Sc2, Sb, Te1 and Te2, a coarser mesh of k-points may change the gradient by up to a quarter, or by 0.04 × 10²¹ V/m² where it is small.", "Where the asymmetry is near 1, Vzz's sign and axis say little."]}, "run_times": {"this_property": ["r²SCAN single point with electric field gradients, 2 runs (8 atoms): 19 s (960 k-points) and 39 s (1,920 k-points) on 16 vCPUs (AMD EPYC).", "r²SCAN single point (8 atoms, 432 k-points): 17 s on 16 vCPUs (AMD EPYC).", "Together these used 20 vCPU-minutes."]}}